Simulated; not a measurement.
{"material": "amorphous SiO₂/largely crystalline HfO₂ with an oxide layer of 75% Ge and 25% Ta", "family": "dipole layers between amorphous silica and largely crystalline hafnia", "design": {"dopant": "Ta", "codopant": "Ge", "share": 75}, "added_cations_1e14_per_cm2": {"Ge": 5.44, "Ta": 1.81}, "method": "Learned potentials made this structure. NEP89 quenched the two films, and PET-MAD relaxed them, and then, with every mass set to 25 u, melted the middle of the stack at 5000 K, held it at 3200 K for 4.5 ps, cooled it to 1400 K in 9 ps and then to 100 K, and relaxed it. r²SCAN at 500 eV (PAW, Γ point, dipole correction) then relaxed it for up to 12 steps, towards 0.12 eV/Å. Atoms tagged 0 stayed where the potentials put them, and those tagged 2 moved as one body. The undoped stacks' and crystalline oxides' values were calculated beforehand in the DFT code, with the same PAW files. A threshold shift is the vacuum step of a blank, which is the same stack with a layer of HfO₂, less this stack's.", "check_against_measurements": "This method missed its check: for six elements, differences between mean shifts were 0.32 V off, where 0.25 was allowed and predicting no change gives 0.44. That supports a large change's direction, and not its size. The other quantities are unchecked. No measured shift was compared for Ge.", "limits": "There is no silicon channel, gate metal or fixed charge, and the layer was put at the interface by hand. The potentials have no explicit long-range electrostatics. PET-MAD's energies favour large dipoles more than r²SCAN's do, so it probably exaggerates differences between layers. The slab's free faces can set its gap. The melt's height is fixed by an assumed volume for each oxide, which the added thickness mostly repeats.", "note": "This is one small glass. Its step scatters from glass to glass by 0.6 to 1.2 V, depending on the layer, so only the mean of many is a prediction. A state's shares are as the DFT code divides it among the atoms, and another division would give other shares.", "zero_of_the_shifts": "The blank only adds HfO₂ to HfO₂, which should shift nothing, yet its vacuum step lies 0.26 ± 0.05 V from that of the stack with no layer, for an unknown cause. So the zero of these shifts is unsure by about that much, and those from the blank were mostly more negative than the measured ones. This layer's mean shift is negative from the blank and positive from the stack with no layer, so the calculation doesn't show which way it moves a threshold.", "threshold_shift_of_all_cells_V": {"mean": -0.209, "standard_error": 0.072, "cells": 126, "mean_from_the_stack_with_no_layer": 0.06}, "r2SCAN": {"vacuum_step_hafnia_less_silica_eV": -1.696, "slab_gap_eV": 3.947, "highest_filled_state_shares": {"O": 0.96, "Si": 0.0, "Hf": 0.03, "Ta": 0.0, "Ge": 0.01}, "lowest_empty_state_shares": {"O": 0.51, "Si": 0.01, "Hf": 0.11, "Ta": 0.08, "Ge": 0.3}, "threshold_shift_V": 0.345, "largest_force_left_eV_per_angstrom": 0.107, "dopants": {"Ge": {"effective_coordination_number": 4.02, "oxygen_bond_angstrom": 1.764, "share_of_its_oxygens_on_Si": 0.26, "share_of_its_oxygens_on_Hf": 0.42}, "Ta": {"effective_coordination_number": 4.93, "oxygen_bond_angstrom": 1.95, "share_of_its_oxygens_on_Si": 0.09, "share_of_its_oxygens_on_Hf": 0.82}}, "Si_O_Si_bridges": 44, "oxygens_on_one_Si": 8, "O_O_bonds": 0}, "structure_from_the_learned_potentials": {"cell_angstrom": [10.5, 10.5, 29.0], "elements": "O O O O Si O O Si O Si O Si O O O O O Si Si O O Si Si Si O Si O O O Si O O O Si Si O O O Si O Si O O Si O Si O O Si O O O O O Si O O O O O O Si O Si Si O O O Si O O Si O O Hf O O O O O Hf O Hf Hf O O O Hf Hf O Hf Hf O O Hf Hf O O O O O O O O O Hf O O Hf Hf O O O O O O O Hf O O O Hf Hf Hf O Hf Hf O O O Hf O O O Hf O O O Hf O Hf O Hf O O O O O O O Ta O O O O Ge O Ge O Ge Ge O Ta O Ge O O Ge O", "tags": "1110101011001110101010100111111101010000011100000000000110011100111100011122121222121121222221111111221212212122121121211121112222122112211121221111111111111111111111111", "positions_angstrom": [[2.859, 5.65, 11.557], [7.418, 8.135, 9.584], [8.652, 3.395, 12.199], [5.884, 2.443, 5.455], [8.535, 2.018, 11.323], [0.564, 1.267, 5.37], [7.056, 2.777, 14.53], [8.22, 1.629, 8.255], [8.99, 6.22, 9.473], [3.902, 5.2, 10.391], [4.979, 0.571, 7.221], [3.121, 4.092, 7.638], [6.732, 9.626, 11.484], [0.492, 9.714, 9.525], [1.656, 0.0, 11.693], [8.508, 2.124, 5.216], [9.327, 8.216, 11.219], [9.2, 8.319, 5.832], [1.413, 8.492, 8.956], [8.0, 7.351, 5.226], [5.669, 1.273, 9.545], [5.835, 0.018, 8.474], [7.671, 8.335, 11.18], [1.862, 1.843, 8.732], [3.276, 1.653, 5.586], [4.313, 7.809, 9.029], [8.469, 2.214, 9.728], [3.127, 4.939, 9.002], [6.749, 5.011, 13.757], [1.65, 6.281, 12.459], [0.188, 5.965, 11.774], [0.823, 7.18, 9.664], [7.012, 6.582, 7.504], [10.038, 6.862, 10.572], [3.934, 6.487, 6.125], [2.942, 8.54, 9.492], [9.583, 1.3, 7.452], [5.411, 6.386, 5.431], [4.66, 1.943, 6.405], [0.157, 7.94, 5.183], [6.974, 6.236, 5.902], [9.616, 0.79, 11.531], [3.166, 1.863, 9.678], [7.944, 3.81, 13.636], [1.915, 0.639, 7.641], [9.534, 1.0, 5.849], [1.792, 3.168, 7.77], [2.84, 7.321, 5.266], [8.152, 7.243, 8.464], [7.395, 0.229, 8.067], [2.162, 9.77, 5.38], [4.149, 7.168, 7.567], [7.429, 4.682, 5.584], [3.195, 5.057, 6.35], [1.643, 8.293, 5.763], [4.654, 1.147, 11.794], [4.756, 6.592, 10.058], [9.048, 9.944, 5.581], [7.467, 2.858, 7.497], [7.308, 7.17, 12.24], [4.671, 3.74, 10.71], [6.083, 0.442, 12.218], [4.41, 3.12, 7.494], [1.981, 0.748, 5.995], [4.561, 2.081, 10.437], [0.692, 1.728, 9.818], [5.302, 9.088, 8.901], [2.989, 1.167, 16.041], [7.337, 3.072, 5.889], [9.196, 7.953, 7.435], [1.437, 8.235, 7.36], [0.451, 0.37, 10.679], [5.372, 9.466, 15.974], [0.345, 8.197, 20.107], [2.189, 0.411, 23.389], [0.437, 6.81, 23.813], [1.084, 3.108, 15.472], [2.192, 9.658, 21.805], [5.256, 3.466, 17.952], [5.69, 9.665, 21.801], [9.188, 0.412, 23.387], [5.69, 7.138, 22.002], [9.264, 9.418, 19.657], [5.689, 0.415, 23.385], [9.092, 6.063, 18.069], [5.182, 0.514, 18.772], [5.689, 1.888, 21.995], [9.43, 4.521, 16.369], [7.44, 8.252, 22.285], [7.44, 4.369, 23.758], [5.689, 5.664, 23.39], [0.441, 2.997, 22.287], [3.94, 4.368, 23.762], [0.36, 3.134, 20.171], [7.138, 6.834, 17.317], [0.51, 1.66, 18.664], [0.391, 0.229, 20.043], [7.595, 7.235, 15.339], [7.867, 8.858, 17.799], [5.53, 1.743, 16.245], [0.439, 4.367, 23.758], [9.19, 7.133, 21.992], [5.387, 5.901, 16.57], [7.442, 6.812, 23.812], [2.394, 0.5, 18.571], [7.44, 3.002, 22.284], [2.189, 7.13, 21.999], [5.53, 7.889, 18.222], [3.938, 8.25, 22.289], [9.286, 4.477, 19.607], [7.44, 9.619, 23.76], [0.438, 9.617, 23.756], [7.441, 3.412, 20.115], [2.189, 1.88, 21.997], [2.196, 2.92, 18.214], [7.489, 8.624, 20.253], [3.937, 6.81, 23.817], [3.936, 6.839, 17.628], [9.19, 1.883, 21.997], [4.064, 5.59, 19.412], [3.995, 3.173, 20.195], [2.384, 4.41, 19.542], [3.939, 3.001, 22.287], [5.846, 3.84, 15.868], [10.293, 8.884, 17.643], [2.048, 9.429, 19.7], [2.189, 5.661, 23.39], [5.689, 4.416, 21.803], [3.939, 1.56, 23.813], [3.941, 9.619, 23.762], [3.937, 1.694, 17.768], [7.438, 1.562, 23.81], [9.187, 9.661, 21.802], [8.969, 0.599, 18.522], [5.698, 9.345, 19.58], [9.19, 4.41, 21.801], [0.439, 1.558, 23.816], [2.416, 5.4, 17.416], [0.559, 6.944, 17.947], [3.915, 8.72, 20.218], [9.189, 5.663, 23.384], [3.264, 7.625, 15.868], [0.44, 8.247, 22.284], [2.192, 4.409, 21.806], [6.759, 5.709, 19.121], [1.821, 5.498, 13.884], [0.404, 5.881, 16.186], [8.056, 0.235, 15.689], [7.118, 1.595, 11.895], [0.096, 0.907, 16.712], [2.107, 4.705, 15.549], [0.931, 0.064, 14.28], [9.239, 4.284, 14.458], [5.146, 7.41, 13.82], [6.066, 0.087, 13.765], [1.357, 1.224, 15.534], [9.703, 3.333, 17.981], [8.99, 10.087, 17.016], [2.284, 7.913, 18.354], [1.916, 9.594, 13.147], [4.334, 8.554, 14.866], [0.637, 5.562, 19.468], [5.701, 4.294, 19.644], [3.82, 4.061, 15.373], [6.307, 0.382, 15.446], [1.658, 7.889, 12.774], [3.523, 9.662, 13.772], [6.774, 6.789, 13.861], [7.506, 4.705, 16.627]]}, "structure_after_r2SCAN": {"cell_angstrom": [10.5, 10.5, 29.0], "elements": "O O O O Si O O Si O Si O Si O O O O O Si Si O O Si Si Si O Si O O O Si O O O Si Si O O O Si O Si O O Si O Si O O Si O O O O O Si O O O O O O Si O Si Si O O O Si O O Si O O Hf O O O O O Hf O Hf Hf O O O Hf Hf O Hf Hf O O Hf Hf O O O O O O O O O Hf O O Hf Hf O O O O O O O Hf O O O Hf Hf Hf O Hf Hf O O O Hf O O O Hf O O O Hf O Hf O Hf O O O O O O O Ta O O O O Ge O Ge O Ge Ge O Ta O Ge O O Ge O", "tags": "1110101011001110101010100111111101010000011100000000000110011100111100011122121222121121222221111111221212212122121121211121112222122112211121221111111111111111111111111", "positions_angstrom": [[2.878, 5.564, 11.539], [7.417, 8.09, 9.608], [8.657, 3.207, 12.166], [5.884, 2.443, 5.455], [8.556, 1.837, 11.31], [0.564, 1.267, 5.37], [7.113, 2.494, 14.487], [8.22, 1.629, 8.255], [8.988, 6.172, 9.419], [3.94, 5.159, 10.384], [4.979, 0.571, 7.221], [3.121, 4.092, 7.638], [6.669, 9.406, 11.57], [0.477, 9.641, 9.488], [1.701, -0.193, 11.651], [8.508, 2.124, 5.216], [9.331, 8.078, 11.239], [9.2, 8.319, 5.832], [1.422, 8.427, 8.957], [8.0, 7.351, 5.226], [5.684, 1.263, 9.545], [5.835, 0.018, 8.474], [7.67, 8.179, 11.215], [1.862, 1.843, 8.732], [3.276, 1.653, 5.586], [4.328, 7.79, 9.036], [8.486, 2.14, 9.739], [3.148, 4.922, 9.005], [6.747, 4.727, 13.664], [1.607, 6.066, 12.421], [0.173, 5.762, 11.682], [0.836, 7.112, 9.661], [7.012, 6.582, 7.504], [10.041, 6.749, 10.54], [3.934, 6.487, 6.125], [2.945, 8.491, 9.509], [9.583, 1.3, 7.452], [5.411, 6.386, 5.431], [4.66, 1.943, 6.405], [0.157, 7.94, 5.183], [6.974, 6.236, 5.902], [9.657, 0.638, 11.512], [3.177, 1.86, 9.672], [7.955, 3.569, 13.601], [1.915, 0.639, 7.641], [9.534, 1.0, 5.849], [1.792, 3.168, 7.77], [2.84, 7.321, 5.266], [8.152, 7.243, 8.464], [7.395, 0.229, 8.067], [2.162, 9.77, 5.38], [4.149, 7.168, 7.567], [7.429, 4.682, 5.584], [3.195, 5.057, 6.35], [1.643, 8.293, 5.763], [4.669, 1.065, 11.778], [4.778, 6.564, 10.056], [9.048, 9.944, 5.581], [7.467, 2.858, 7.497], [7.354, 6.946, 12.217], [4.702, 3.698, 10.713], [6.054, 0.277, 12.226], [4.41, 3.12, 7.494], [1.981, 0.748, 5.995], [4.57, 2.042, 10.445], [0.73, 1.656, 9.85], [5.305, 9.084, 8.905], [3.021, 0.803, 16.029], [7.337, 3.072, 5.889], [9.196, 7.953, 7.435], [1.437, 8.235, 7.36], [0.497, 0.264, 10.662], [5.368, 9.059, 15.919], [0.324, 7.674, 19.991], [2.174, -0.151, 23.297], [0.422, 6.247, 23.721], [1.096, 2.747, 15.395], [2.178, 9.095, 21.713], [5.225, 3.067, 17.882], [5.675, 9.103, 21.71], [9.173, -0.15, 23.295], [5.675, 6.576, 21.91], [9.251, 8.925, 19.565], [5.674, -0.148, 23.294], [9.102, 5.609, 17.998], [5.204, 0.033, 18.726], [5.674, 1.326, 21.904], [9.447, 4.096, 16.326], [7.425, 7.689, 22.193], [7.425, 3.807, 23.666], [5.674, 5.102, 23.298], [0.426, 2.435, 22.195], [3.926, 3.806, 23.67], [0.322, 2.623, 20.102], [7.158, 6.394, 17.254], [0.5, 1.171, 18.613], [0.382, -0.29, 19.977], [7.595, 6.867, 15.301], [7.888, 8.413, 17.727], [5.598, 1.354, 16.266], [0.424, 3.805, 23.666], [9.175, 6.571, 21.9], [5.407, 5.467, 16.508], [7.428, 6.249, 23.72], [2.412, 0.043, 18.547], [7.425, 2.439, 22.192], [2.174, 6.568, 21.907], [5.552, 7.41, 18.159], [3.923, 7.687, 22.197], [9.26, 3.984, 19.525], [7.425, 9.057, 23.668], [0.423, 9.055, 23.664], [7.421, 2.879, 20.034], [2.174, 1.318, 21.906], [2.161, 2.454, 18.153], [7.481, 8.099, 20.166], [3.922, 6.248, 23.725], [3.949, 6.371, 17.572], [9.176, 1.321, 21.906], [4.071, 5.108, 19.388], [3.989, 2.621, 20.08], [2.384, 3.925, 19.464], [3.924, 2.438, 22.195], [5.842, 3.444, 15.811], [10.321, 8.447, 17.542], [2.048, 8.944, 19.616], [2.174, 5.098, 23.299], [5.674, 3.854, 21.712], [3.924, 0.998, 23.721], [3.926, 9.056, 23.67], [3.957, 1.264, 17.779], [7.423, 1.0, 23.719], [9.172, 9.099, 21.71], [8.98, 0.131, 18.449], [5.692, 8.855, 19.524], [9.175, 3.848, 21.709], [0.424, 0.996, 23.724], [2.468, 4.921, 17.339], [0.561, 6.49, 17.913], [3.908, 8.2, 20.13], [9.174, 5.101, 23.293], [3.288, 7.192, 15.813], [0.425, 7.684, 22.192], [2.177, 3.847, 21.714], [6.804, 5.212, 19.08], [1.775, 5.196, 13.796], [0.434, 5.448, 16.153], [8.067, -0.214, 15.613], [7.167, 1.346, 11.882], [0.128, 0.495, 16.649], [2.124, 4.352, 15.436], [0.95, -0.21, 14.217], [9.253, 4.055, 14.408], [5.15, 7.076, 13.747], [5.956, -0.051, 13.771], [1.395, 0.893, 15.5], [9.675, 2.858, 17.916], [9.011, 9.634, 16.939], [2.291, 7.443, 18.273], [1.923, 9.345, 13.081], [4.309, 8.176, 14.809], [0.638, 5.047, 19.385], [5.707, 3.82, 19.581], [3.832, 3.701, 15.234], [6.309, -0.021, 15.445], [1.552, 7.657, 12.785], [3.526, 9.31, 13.721], [6.785, 6.49, 13.804], [7.518, 4.288, 16.575]]}, "run_times": ["melt and quench of 2 cells with the learned potential PET-MAD, 64 runs (169 atoms): 2,138 to 6,758 s each on 4 vCPUs (AMD EPYC, Intel Xeon).", "r²SCAN relaxation, 127 runs (169 atoms): 109 to 902 s each on 16 vCPUs (AMD EPYC, Intel Xeon).", "HSE06 single point, 4 runs (169 atoms): 449 to 876 s each on 16 vCPUs (AMD EPYC, Intel Xeon)."]}